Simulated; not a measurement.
{"formula": "BaNiGe", "space_group": "Pnma", "property": "core-level shift in X-ray photoemission", "of": {"line": "Ni 2p", "reference": "NiAl, in space group 221"}, "method": {"name": "r²SCAN without spin–orbit coupling, with a core electron lifted to the Fermi level on one atom in a supercell of 48 atoms, and the valence electrons relaxed (ΔSCF). Our own script subtracts the reference crystal's result", "program": "VASP 6.6.1", "known_error": "In our tests on 43 lines of metals it missed the measured shifts by 0.3 eV on average, and Pd's and Pt's in intermetallics were about 0.6 too high."}, "notes": ["A positive shift is a higher binding energy than the reference's. The initial-state part is from the level's depth in the ground state, and the screening part is positive where the hole is screened less well than in the reference. Satellites, vibrations and surfaces are left out.", "The level's depth is from the crystal's own cell, and the screening part from two runs of the supercell with the same settings, with the hole and without. There the hole's atom is a species of its own, and the others may have softer PAW files.", "The reference was calculated at its measured structure."], "values": {"binding_energy_from_the_fermi_level_eV": 852.31, "binding_energy_shift_eV": -0.49, "initial_state_part_eV": -0.34, "screening_part_eV": -0.15, "counted_from": "the Fermi level", "reference_counted_from": "the Fermi level"}, "structure": {"cell": {"a": 6.014, "b": 4.175, "c": 12.05}, "sites": [["Ba", "4c", 0.1184, 0.25, 0.1484], ["Ni", "4c", 0.0944, 0.25, 0.4594], ["Ge", "4c", 0.3716, 0.25, 0.8811]], "relaxed_in": "r²SCAN", "starting_structure": "a measured one from the Crystallography Open Database"}, "ground_state": {"method": "r²SCAN", "program": "our DFT code", "energy_above_hull_meV_per_atom": 0, "magnetic_order": "none"}, "run_times": {"this_property": ["VASP, r²SCAN ground state with its core levels, 2 runs: 33 s (2 atoms, 8,788 k-points) and 9.8 min (12 atoms, 288 k-points) on 16 vCPUs.", "VASP, r²SCAN ΔSCF core-level binding energy from a ground state and a core-hole run, 2 runs: 3.7 min (32 atoms, 4×4×4 k-mesh) and 19 min (48 atoms, 3×3×3 k-mesh) on 16 vCPUs (AMD EPYC).", "Together these used 8.8 vCPU-hours.", "Its runs, timed or not, include those on its reference."]}}